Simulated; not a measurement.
{"material": "amorphous Co₈₂B₁₈", "nominal_atomic_percent": {"B": 18.0, "Co": 82.0}, "how_its_cells_were_made": "The learned potential PET-OMat-S 1.0 cooled 4 melts of about 100 atoms (starting temperature 2500 to 2700 K) at 69 to 75 K/ps, with its pressure corrected to DFT's, to 45% of their starting temperature, and then to 300 K in a few ps. VASP, in r²SCAN at one k-point, with collinear spin from a ferromagnetic start, then relaxed each glass's atoms and volume at 0 K. So fast a quench leaves more disorder than a real glass has, and the composition may really crystallise or unmix.", "cell": "Number 2 of 4. One cell's values scatter about the glass's.", "atoms_in_the_cell": {"B": 18, "Co": 82}, "structure": {"method": "A learned potential's quench, relaxed in r²SCAN by VASP.", "cubic_cell_side_angstrom": 9.975, "positions_angstrom": {"B": [[1.25, 3.06, 3.4], [3.48, 3.44, 8.87], [0.41, 6.96, 9.71], [7.78, 5.62, 6.03], [9.96, 2.0, 9.33], [5.8, 2.86, 0.38], [7.2, 0.07, 5.44], [8.18, 6.57, 1.6], [2.87, 7.93, 0.9], [2.88, 6.64, 4.6], [3.99, 4.06, 2.73], [4.63, 0.11, 1.89], [7.47, 7.61, 8.37], [4.13, 6.69, 7.52], [0.3, 0.99, 5.57], [8.78, 1.54, 7.91], [1.02, 3.83, 7.24], [9.11, 8.22, 4.47]], "Co": [[9.18, 3.56, 8.23], [8.43, 6.36, 4.04], [2.79, 8.78, 4.62], [9.25, 5.33, 0.18], [3.41, 4.24, 0.8], [2.62, 9.7, 2.12], [6.23, 5.89, 4.88], [5.7, 4.58, 1.54], [0.55, 8.86, 3.0], [3.85, 8.91, 7.21], [3.25, 1.25, 8.01], [1.05, 8.64, 0.56], [8.95, 2.98, 0.75], [3.95, 1.92, 0.16], [3.8, 9.42, 0.01], [2.89, 3.13, 6.85], [2.82, 5.14, 8.06], [8.8, 9.92, 6.75], [0.65, 8.98, 5.63], [7.04, 4.22, 9.36], [6.21, 8.51, 1.12], [2.01, 5.05, 5.64], [2.64, 7.45, 8.88], [6.41, 0.18, 3.04], [6.84, 1.37, 6.98], [4.55, 4.79, 6.37], [7.84, 4.06, 4.53], [5.09, 9.89, 5.41], [2.5, 2.36, 2.01], [2.23, 7.22, 6.56], [8.1, 4.66, 2.25], [2.46, 7.32, 2.69], [1.49, 3.43, 9.32], [7.34, 9.51, 8.99], [6.47, 8.72, 6.89], [0.96, 2.91, 5.35], [1.33, 1.01, 3.77], [7.44, 1.96, 9.28], [0.69, 5.7, 8.17], [5.96, 0.8, 0.63], [4.88, 2.29, 5.87], [7.13, 2.48, 2.07], [8.26, 0.36, 1.34], [4.38, 5.92, 3.45], [4.67, 8.38, 3.15], [0.75, 4.02, 1.64], [0.07, 4.67, 3.85], [6.92, 3.88, 6.79], [3.9, 0.85, 3.73], [5.3, 0.43, 8.35], [0.81, 6.86, 4.52], [4.6, 7.39, 5.53], [6.44, 6.62, 2.59], [8.75, 2.37, 5.95], [8.66, 7.88, 0.17], [6.81, 1.9, 4.53], [6.2, 6.33, 7.26], [9.57, 0.08, 9.22], [1.65, 9.43, 7.86], [9.88, 7.97, 8.0], [0.77, 1.7, 7.46], [9.57, 4.87, 6.15], [5.29, 7.88, 8.91], [5.26, 2.89, 8.22], [2.53, 0.88, 5.83], [0.15, 6.59, 2.11], [8.24, 8.38, 2.57], [9.2, 2.46, 3.3], [4.44, 6.74, 1.08], [4.88, 2.3, 2.32], [1.81, 0.92, 9.79], [5.56, 3.83, 4.08], [4.87, 5.29, 9.1], [1.91, 5.98, 0.62], [8.33, 5.83, 8.06], [8.46, 7.47, 6.26], [8.79, 0.25, 4.19], [2.24, 5.01, 3.11], [6.83, 8.28, 4.48], [3.19, 3.06, 4.37], [6.78, 6.38, 0.1], [0.42, 1.18, 1.59]]}}, "density": {"method": "The volume that VASP's r²SCAN gave after the learned potential's quench.", "known_error": "Against 31 measured amorphous metals it was 3% high on average, and its root-mean-square error in a change was 9%.", "g_per_cm3": 8.41}}